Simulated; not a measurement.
{"material": "amorphous Y₀.₆Be₀.₄O₁.₃ on 4H-SiC", "family": "amorphous insulators on GaN and silicon carbide", "design": {"channel": "4H-SiC", "host": "Y", "guest": "Be", "share": 0.4, "nitrogen": 0}, "what": "one periodic stack of amorphous Y₀.₆Be₀.₄O₁.₃ and 4H-SiC(0001), with two interfaces", "formula": "Be19Y28C120H24O73Si120", "method": "Quenched from the melt with the learned potential PET-MAD, and partly relaxed in r²SCAN with the channel's inner planes held. The barriers use this stack's line-up, HSE06 edges for the channel, and dielectric-dependent PBE0 edges for the vibrating glass. The channel is two mirrored halves, whose backs are capped with hydrogen and face each other across a gap.", "check_against_measurements": {"summary": "Barriers for holes were compared with 18 photoemission values from three groups, mostly of simple oxides on GaN. A change of insulator within one group's values was 0.63 eV off, against 1.03 eV for predicting no change, but among the metal oxides alone it was hardly better than predicting no change. Barriers for electrons failed the same check (1.6 eV off, no better than no change), and oxynitrides, the interface's own dipole and the other properties are unchecked.", "properties": {"barrier for holes": {"bar": "missed, with an error in a change of 0.63 eV, where 0.5 was allowed and predicting no change gives 1.03", "least_change_taken_as_resolved": "0.65 eV"}}, "failed": {"barrier for electrons": "an error in a change of 1.63 eV, against a bar of 0.50 and 1.60 for predicting no change"}}, "known_limit": "Against 12 measured cases on GaN and SiC, ten of this method's conduction edges were within about 0.8 eV, as often high as low. MgO's was about 3 eV too low, and that of an oxide of Al and Ti 1.5 eV too high. So a change in the barrier for electrons between insulators was no better than predicting none.", "caveats": ["By our own rule, a cell is partly crystallised if its cations' strongest Bragg peak is over half a perfect crystal's. Glassy ones have 0.15 to 0.4 of it, and some lie between.", "The hybrid's gaps of these glasses can miss those of real films by about 2 eV either way. Silica's is 9.9 eV against a measured 8.9 (Afanas'ev and Stesmans, 2000), and MgO's barriers on GaN are 2.3 eV for holes and 0.1 for electrons, against a measured 1.2 and 2.8 (Supardan and colleagues, 2019)."], "quench_ps": 13.8, "partly_crystallised": false, "strongest_bragg_peak_of_the_cations": 0.174, "barriers_ev": {"electrons": 0.718, "holes": 2.492}, "r2scan_gap_at_one_k_point_ev": 2.862, "largest_force_left_ev_angstrom": 0.108, "structure_from_learned_potential": {"lattice_angstrom": [[9.228, 5.328, 0.0], [-9.228, 5.328, 0.0], [0.0, 0.0, 44.855]], "sites_fractional": [["Si", 0.9971, 0.4942, 0.6103], ["Si", 0.1656, 0.8366, 0.6118], ["Si", 0.9939, 0.0009, 0.6118], ["Si", 0.1652, 0.3351, 0.61], ["Si", 0.3353, 0.6686, 0.6128], ["Si", 0.3324, 0.1645, 0.6099], ["Si", 0.4954, 0.4982, 0.6111], ["Si", 0.6671, 0.8367, 0.6105], ["Si", 0.5002, 0.0025, 0.6121], ["Si", 0.6617, 0.3324, 0.6114], ["Si", 0.8345, 0.6675, 0.6123], ["Si", 0.835, 0.1691, 0.6088], ["C", 0.1654, 0.6667, 0.5987], ["C", 0.3334, 0.9986, 0.5966], ["C", 0.1646, 0.1659, 0.5978], ["C", 0.332, 0.5017, 0.597], ["C", 0.4991, 0.8353, 0.5977], ["C", 0.4979, 0.3334, 0.5966], ["C", 0.6659, 0.6667, 0.5982], ["C", 0.8323, 0.0014, 0.5958], ["C", 0.6661, 0.1682, 0.5973], ["C", 0.831, 0.4989, 0.5978], ["C", 0.9982, 0.8355, 0.5978], ["C", 1.0, 0.333, 0.5951], ["Si", 0.1667, 0.6668, 0.5556], ["Si", 0.3334, 0.9993, 0.5548], ["Si", 0.166, 0.1662, 0.5551], ["Si", 0.3332, 0.5006, 0.5549], ["Si", 0.4994, 0.8337, 0.5553], ["Si", 0.4998, 0.3335, 0.5547], ["Si", 0.6667, 0.6666, 0.5554], ["Si", 0.8334, 0.0, 0.5543], ["Si", 0.6662, 0.1668, 0.5549], ["Si", 0.8326, 0.4997, 0.5552], ["Si", 0.9995, 0.8338, 0.5553], ["Si", 0.0001, 0.3334, 0.5539], ["C", 0.1667, 0.5, 0.5409], ["C", 0.3333, 0.8333, 0.5409], ["C", 0.1667, 1.0, 0.5409], ["C", 0.3333, 0.3333, 0.5409], ["C", 0.5, 0.6667, 0.5409], ["C", 0.5, 0.1667, 0.5409], ["C", 0.6667, 0.5, 0.5409], ["C", 0.8333, 0.8333, 0.5409], ["C", 0.6667, 1.0, 0.5409], ["C", 0.8333, 0.3333, 0.5409], ["C", 0.0, 0.6667, 0.5409], ["C", 0.0, 0.1667, 0.5409], ["Si", 0.1667, 0.5, 0.4987], ["Si", 0.3333, 0.8333, 0.4987], ["Si", 0.1667, 1.0, 0.4987], ["Si", 0.3333, 0.3333, 0.4987], ["Si", 0.5, 0.6667, 0.4987], ["Si", 0.5, 0.1667, 0.4987], ["Si", 0.6667, 0.5, 0.4987], ["Si", 0.8333, 0.8333, 0.4987], ["Si", 0.6667, 1.0, 0.4987], ["Si", 0.8333, 0.3333, 0.4987], ["Si", 0.0, 0.6667, 0.4987], ["Si", 0.0, 0.1667, 0.4987], ["C", 0.1667, 0.6667, 0.4846], ["C", 0.3333, 0.0, 0.4846], ["C", 0.1667, 0.1667, 0.4846], ["C", 0.3333, 0.5, 0.4846], ["C", 0.5, 0.8333, 0.4846], ["C", 0.5, 0.3333, 0.4846], ["C", 0.6667, 0.6667, 0.4846], ["C", 0.8333, 0.0, 0.4846], ["C", 0.6667, 0.1667, 0.4846], ["C", 0.8333, 0.5, 0.4846], ["C", 0.0, 0.8333, 0.4846], ["C", 0.0, 0.3333, 0.4846], ["Si", 0.1667, 0.6667, 0.4425], ["Si", 0.3333, 0.0, 0.4425], ["Si", 0.1667, 0.1667, 0.4425], ["Si", 0.3333, 0.5, 0.4425], ["Si", 0.5, 0.8333, 0.4425], ["Si", 0.5, 0.3333, 0.4425], ["Si", 0.6667, 0.6667, 0.4425], ["Si", 0.8333, 0.0, 0.4425], ["Si", 0.6667, 0.1667, 0.4425], ["Si", 0.8333, 0.5, 0.4425], ["Si", 0.0, 0.8333, 0.4425], ["Si", 0.0, 0.3333, 0.4425], ["C", 1.0, 0.5, 0.4286], ["C", 0.1667, 0.8333, 0.4286], ["C", 0.0, 0.0, 0.4286], ["C", 0.1667, 0.3333, 0.4286], ["C", 0.3333, 0.6667, 0.4286], ["C", 0.3333, 0.1667, 0.4286], ["C", 0.5, 0.5, 0.4286], ["C", 0.6667, 0.8333, 0.4286], ["C", 0.5, 1.0, 0.4286], ["C", 0.6667, 0.3333, 0.4286], ["C", 0.8333, 0.6667, 0.4286], ["C", 0.8333, 0.1667, 0.4286], ["Si", 1.0, 0.5, 0.3864], ["Si", 0.1667, 0.8333, 0.3864], ["Si", 0.0, 0.0, 0.3864], ["Si", 0.1667, 0.3333, 0.3864], ["Si", 0.3333, 0.6667, 0.3864], ["Si", 0.3333, 0.1667, 0.3864], ["Si", 0.5, 0.5, 0.3864], ["Si", 0.6667, 0.8333, 0.3864], ["Si", 0.5, 1.0, 0.3864], ["Si", 0.6667, 0.3333, 0.3864], ["Si", 0.8333, 0.6667, 0.3864], ["Si", 0.8333, 0.1667, 0.3864], ["C", 0.1667, 0.6667, 0.3724], ["C", 0.3333, 0.0, 0.3724], ["C", 0.1667, 0.1667, 0.3724], ["C", 0.3333, 0.5, 0.3724], ["C", 0.5, 0.8333, 0.3724], ["C", 0.5, 0.3333, 0.3724], ["C", 0.6667, 0.6667, 0.3724], ["C", 0.8333, 0.0, 0.3724], ["C", 0.6667, 0.1667, 0.3724], ["C", 0.8333, 0.5, 0.3724], ["C", 0.0, 0.8333, 0.3724], ["C", 0.0, 0.3333, 0.3724], ["H", 0.1667, 0.6667, 0.3485], ["H", 0.3333, 0.0, 0.3485], ["H", 0.1667, 0.1667, 0.3485], ["H", 0.3333, 0.5, 0.3485], ["H", 0.5, 0.8333, 0.3485], ["H", 0.5, 0.3333, 0.3485], ["H", 0.6667, 0.6667, 0.3485], ["H", 0.8333, 0.0, 0.3485], ["H", 0.6667, 0.1667, 0.3485], ["H", 0.8333, 0.5, 0.3485], ["H", 0.0, 0.8333, 0.3485], ["H", 0.0, 0.3333, 0.3485], ["Si", 0.0045, 0.5036, 0.9985], ["Si", 0.1638, 0.8285, 0.0033], ["Si", 0.0027, 0.0018, 0.999], ["Si", 0.1673, 0.3339, 0.9989], ["Si", 0.3307, 0.6649, 0.0018], ["Si", 0.335, 0.1736, 0.0001], ["Si", 0.5024, 0.5049, 0.9989], ["Si", 0.6695, 0.8371, 0.9991], ["Si", 0.5017, 0.0064, 0.9993], ["Si", 0.668, 0.3365, 0.9997], ["Si", 0.8342, 0.6718, 0.9973], ["Si", 0.8307, 0.1704, 0.9978], ["C", 0.166, 0.6641, 0.016], ["C", 0.3334, 0.0028, 0.0133], ["C", 0.1672, 0.1689, 0.0139], ["C", 0.3338, 0.4998, 0.0139], ["C", 0.5005, 0.8366, 0.0128], ["C", 0.5026, 0.3378, 0.0137], ["C", 0.6689, 0.6706, 0.0131], ["C", 0.8351, 0.0048, 0.0125], ["C", 0.6668, 0.1693, 0.0139], ["C", 0.8363, 0.5047, 0.012], ["C", 0.9984, 0.834, 0.0142], ["C", 0.9993, 0.3344, 0.0124], ["Si", 0.1659, 0.6652, 0.0571], ["Si", 0.3339, 0.001, 0.056], ["Si", 0.1666, 0.1671, 0.0559], ["Si", 0.3333, 0.4995, 0.056], ["Si", 0.5005, 0.8342, 0.0558], ["Si", 0.5005, 0.3343, 0.0559], ["Si", 0.6674, 0.6674, 0.0556], ["Si", 0.8338, 0.0012, 0.0553], ["Si", 0.6669, 0.167, 0.056], ["Si", 0.8341, 0.5013, 0.0552], ["Si", 0.9987, 0.8331, 0.0561], ["Si", 0.9997, 0.3334, 0.0553], ["C", 0.1667, 0.5, 0.07], ["C", 0.3333, 0.8333, 0.07], ["C", 0.1667, 1.0, 0.07], ["C", 0.3333, 0.3333, 0.07], ["C", 0.5, 0.6667, 0.07], ["C", 0.5, 0.1667, 0.07], ["C", 0.6667, 0.5, 0.07], ["C", 0.8333, 0.8333, 0.07], ["C", 0.6667, 1.0, 0.07], ["C", 0.8333, 0.3333, 0.07], ["C", 0.0, 0.6667, 0.07], ["C", 0.0, 0.1667, 0.07], ["Si", 0.1667, 0.5, 0.1123], ["Si", 0.3333, 0.8333, 0.1123], ["Si", 0.1667, 1.0, 0.1123], ["Si", 0.3333, 0.3333, 0.1123], ["Si", 0.5, 0.6667, 0.1123], ["Si", 0.5, 0.1667, 0.1123], ["Si", 0.6667, 0.5, 0.1123], ["Si", 0.8333, 0.8333, 0.1123], ["Si", 0.6667, 1.0, 0.1123], ["Si", 0.8333, 0.3333, 0.1123], ["Si", 0.0, 0.6667, 0.1123], ["Si", 0.0, 0.1667, 0.1123], ["C", 0.1667, 0.6667, 0.1263], ["C", 0.3333, 0.0, 0.1263], ["C", 0.1667, 0.1667, 0.1263], ["C", 0.3333, 0.5, 0.1263], ["C", 0.5, 0.8333, 0.1263], ["C", 0.5, 0.3333, 0.1263], ["C", 0.6667, 0.6667, 0.1263], ["C", 0.8333, 0.0, 0.1263], ["C", 0.6667, 0.1667, 0.1263], ["C", 0.8333, 0.5, 0.1263], ["C", 0.0, 0.8333, 0.1263], ["C", 0.0, 0.3333, 0.1263], ["Si", 0.1667, 0.6667, 0.1684], ["Si", 0.3333, 0.0, 0.1684], ["Si", 0.1667, 0.1667, 0.1684], ["Si", 0.3333, 0.5, 0.1684], ["Si", 0.5, 0.8333, 0.1684], ["Si", 0.5, 0.3333, 0.1684], ["Si", 0.6667, 0.6667, 0.1684], ["Si", 0.8333, 0.0, 0.1684], ["Si", 0.6667, 0.1667, 0.1684], ["Si", 0.8333, 0.5, 0.1684], ["Si", 0.0, 0.8333, 0.1684], ["Si", 0.0, 0.3333, 0.1684], ["C", 1.0, 0.5, 0.1823], ["C", 0.1667, 0.8333, 0.1823], ["C", 0.0, 0.0, 0.1823], ["C", 0.1667, 0.3333, 0.1823], ["C", 0.3333, 0.6667, 0.1823], ["C", 0.3333, 0.1667, 0.1823], ["C", 0.5, 0.5, 0.1823], ["C", 0.6667, 0.8333, 0.1823], ["C", 0.5, 1.0, 0.1823], ["C", 0.6667, 0.3333, 0.1823], ["C", 0.8333, 0.6667, 0.1823], ["C", 0.8333, 0.1667, 0.1823], ["Si", 1.0, 0.5, 0.2245], ["Si", 0.1667, 0.8333, 0.2245], ["Si", 0.0, 0.0, 0.2245], ["Si", 0.1667, 0.3333, 0.2245], ["Si", 0.3333, 0.6667, 0.2245], ["Si", 0.3333, 0.1667, 0.2245], ["Si", 0.5, 0.5, 0.2245], ["Si", 0.6667, 0.8333, 0.2245], ["Si", 0.5, 1.0, 0.2245], ["Si", 0.6667, 0.3333, 0.2245], ["Si", 0.8333, 0.6667, 0.2245], ["Si", 0.8333, 0.1667, 0.2245], ["C", 0.1667, 0.6667, 0.2386], ["C", 0.3333, 0.0, 0.2386], ["C", 0.1667, 0.1667, 0.2386], ["C", 0.3333, 0.5, 0.2386], ["C", 0.5, 0.8333, 0.2386], ["C", 0.5, 0.3333, 0.2386], ["C", 0.6667, 0.6667, 0.2386], ["C", 0.8333, 0.0, 0.2386], ["C", 0.6667, 0.1667, 0.2386], ["C", 0.8333, 0.5, 0.2386], ["C", 0.0, 0.8333, 0.2386], ["C", 0.0, 0.3333, 0.2386], ["H", 0.1667, 0.6667, 0.2624], ["H", 0.3333, 0.0, 0.2624], ["H", 0.1667, 0.1667, 0.2624], ["H", 0.3333, 0.5, 0.2624], ["H", 0.5, 0.8333, 0.2624], ["H", 0.5, 0.3333, 0.2624], ["H", 0.6667, 0.6667, 0.2624], ["H", 0.8333, 0.0, 0.2624], ["H", 0.6667, 0.1667, 0.2624], ["H", 0.8333, 0.5, 0.2624], ["H", 0.0, 0.8333, 0.2624], ["H", 0.0, 0.3333, 0.2624], ["O", 0.1413, 0.6572, 0.8012], ["Be", 0.4755, 0.1554, 0.661], ["O", 0.4314, 0.4438, 0.7753], ["Be", 0.033, 0.5277, 0.8215], ["O", 0.6051, 0.4019, 0.8389], ["O", 0.7477, 0.0183, 0.6917], ["Y", 0.2294, 0.7034, 0.7498], ["O", 0.9861, 0.3171, 0.6954], ["O", 0.2193, 0.3964, 0.7329], ["O", 0.6698, 0.8411, 0.9623], ["O", 0.1516, 0.3406, 0.6464], ["O", 0.1581, 0.802, 0.9675], ["O", 0.2522, 0.7654, 0.9196], ["O", 0.5147, 0.0235, 0.9615], ["Y", 0.0363, 0.8955, 0.7513], ["O", 0.0079, 0.9921, 0.963], ["O", 0.6476, 0.2074, 0.9122], ["Y", 0.7889, 0.4543, 0.7462], ["O", 0.683, 0.8644, 0.6465], ["Be", 0.4785, 0.3395, 0.761], ["O", 0.5023, 0.507, 0.9628], ["O", 0.5401, 0.6518, 0.7004], ["O", 0.5782, 0.7577, 0.8317], ["O", 0.3545, 0.1254, 0.8993], ["O", 0.5492, 0.441, 0.903], ["Y", 0.8071, 0.2909, 0.8709], ["Be", 0.8191, 0.0101, 0.6606], ["O", 0.8222, 0.6807, 0.7546], ["O", 0.0567, 0.9528, 0.9093], ["Y", 0.8517, 0.0936, 0.7355], ["O", 0.854, 0.1755, 0.6458], ["O", 0.339, 0.2035, 0.7449], ["Be", 0.0066, 0.3259, 0.6601], ["Y", 0.5975, 0.6456, 0.7484], ["O", 0.8112, 0.6902, 0.8921], ["O", 0.0449, 0.0015, 0.7954], ["Y", 0.5852, 0.5761, 0.8639], ["O", 0.4062, 0.6744, 0.7688], ["O", 0.1825, 0.4207, 0.7889], ["Be", 0.4286, 0.2724, 0.7121], ["O", 0.2027, 0.3853, 0.9002], ["O", 0.5929, 0.2941, 0.7746], ["O", 0.1914, 0.5965, 0.7037], ["O", 0.9293, 0.4746, 0.901], ["Y", 0.3332, 0.6202, 0.8199], ["O", 0.5678, 0.427, 0.7257], ["Y", 0.0108, 0.3304, 0.9297], ["Be", 0.0874, 0.4365, 0.7194], ["Be", 0.1938, 0.3809, 0.8648], ["O", 0.2387, 0.9031, 0.7659], ["O", 0.9894, 0.4651, 0.6466], ["Be", 0.6605, 0.1837, 0.948], ["O", 0.3145, 0.6634, 0.9652], ["O", 0.8143, 0.1817, 0.9608], ["O", 0.3447, 0.4531, 0.8458], ["O", 0.9112, 0.2197, 0.778], ["O", 0.3319, 0.139, 0.83], ["O", 0.0794, 0.8232, 0.8549], ["Be", 0.7602, 0.5104, 0.8281], ["Y", 0.1539, 0.0298, 0.6792], ["Y", 0.0414, 0.6535, 0.6785], ["O", 0.6698, 0.3271, 0.9631], ["Y", 0.1291, 0.6707, 0.8798], ["Y", 0.2143, 0.2422, 0.8078], ["O", 0.9039, 0.9404, 0.8583], ["Y", 0.3111, 0.4795, 0.6821], ["Y", 0.7459, 0.2456, 0.6856], ["O", 0.9751, 0.0067, 0.649], ["O", 0.0187, 0.4722, 0.7491], ["Y", 0.6575, 0.5314, 0.6789], ["O", 0.8407, 0.6603, 0.6489], ["O", 0.2961, 0.2677, 0.6948], ["Y", 0.1553, 0.0563, 0.8697], ["Be", 0.2136, 0.2379, 0.7267], ["O", 0.8007, 0.6746, 0.8328], ["Y", 0.8122, 0.8837, 0.8133], ["Be", 0.4939, 0.2369, 0.8412], ["Y", 0.3563, 0.3553, 0.9309], ["O", 0.1678, 0.3313, 0.9623], ["O", 0.4845, 0.4887, 0.6474], ["Be", 0.3045, 0.4701, 0.764], ["O", 0.0564, 0.0835, 0.7248], ["O", 0.0297, 0.5194, 0.9614], ["Be", 0.9216, 0.1056, 0.8608], ["O", 0.3383, 0.1502, 0.646], ["O", 0.4616, 0.8777, 0.7302], ["Y", 0.7181, 0.1924, 0.7991], ["O", 0.8944, 0.1704, 0.891], ["O", 0.339, 0.8047, 0.8481], ["O", 0.0941, 0.2149, 0.8497], ["O", 0.5287, 0.9848, 0.786], ["Y", 0.8394, 0.8592, 0.9276], ["O", 0.7837, 0.0912, 0.8367], ["O", 0.8594, 0.4391, 0.821], ["Y", 0.4666, 0.0795, 0.7459], ["Be", 0.9009, 0.7778, 0.8624], ["Y", 0.2394, 0.8918, 0.8159], ["Be", 0.5359, 0.8674, 0.7639], ["Y", 0.7506, 0.4983, 0.9261], ["O", 0.6368, 0.3162, 0.6485], ["Y", 0.5197, 0.8425, 0.6831], ["O", 0.108, 0.4964, 0.8487], ["O", 0.0975, 0.8383, 0.7083], ["O", 0.7186, 0.2069, 0.734], ["Y", 0.4847, 0.8243, 0.9372], ["Y", 0.2231, 0.9816, 0.9379], ["O", 0.7007, 0.8854, 0.7623], ["Be", 0.0369, 0.3726, 0.7727], ["O", 0.507, 0.0222, 0.6493], ["O", 0.3518, 0.6739, 0.6493], ["O", 0.4839, 0.1693, 0.6964], ["O", 0.826, 0.484, 0.6983], ["Be", 0.5123, 0.1679, 0.8928], ["O", 0.1591, 0.8447, 0.6481], ["O", 0.3345, 0.181, 0.9634], ["O", 0.5609, 0.1509, 0.858], ["Be", 0.1779, 0.6776, 0.9521], ["O", 0.8292, 0.6764, 0.9601], ["O", 0.6, 0.8197, 0.8983], ["Y", 0.5725, 0.9222, 0.8595]]}, "structure_after_r2scan": {"lattice_angstrom": [[9.228, 5.328, 0.0], [-9.228, 5.328, 0.0], [0.0, 0.0, 44.855]], "sites_fractional": [["Si", 0.9972, 0.4934, 0.6107], ["Si", 0.1655, 0.8361, 0.612], ["Si", 0.9941, 0.0003, 0.6119], ["Si", 0.1655, 0.3345, 0.6103], ["Si", 0.3359, 0.6684, 0.6129], ["Si", 0.333, 0.1643, 0.6101], ["Si", 0.496, 0.4978, 0.6113], ["Si", 0.6676, 0.8366, 0.6107], ["Si", 0.5003, 0.0022, 0.6122], ["Si", 0.6622, 0.332, 0.6117], ["Si", 0.8346, 0.6667, 0.6126], ["Si", 0.8351, 0.1688, 0.6091], ["C", 0.1655, 0.6662, 0.599], ["C", 0.3334, 0.9983, 0.5968], ["C", 0.1651, 0.1657, 0.5981], ["C", 0.3323, 0.5011, 0.5973], ["C", 0.4995, 0.8351, 0.5979], ["C", 0.4984, 0.3331, 0.5968], ["C", 0.6663, 0.6666, 0.5984], ["C", 0.8325, 0.0013, 0.596], ["C", 0.6665, 0.1678, 0.5975], ["C", 0.8314, 0.4984, 0.5981], ["C", 0.9981, 0.8348, 0.5979], ["C", 0.0002, 0.3326, 0.5953], ["Si", 0.1667, 0.6666, 0.5557], ["Si", 0.3334, 0.9991, 0.5549], ["Si", 0.1662, 0.1661, 0.5552], ["Si", 0.3332, 0.5004, 0.5551], ["Si", 0.4995, 0.8337, 0.5553], ["Si", 0.4999, 0.3334, 0.5549], ["Si", 0.6667, 0.6666, 0.5555], ["Si", 0.8334, 0.0001, 0.5544], ["Si", 0.6663, 0.1668, 0.555], ["Si", 0.8326, 0.4995, 0.5553], ["Si", 0.9994, 0.8336, 0.5554], ["Si", 0.0001, 0.3333, 0.5541], ["C", 0.1667, 0.5, 0.5409], ["C", 0.3333, 0.8333, 0.5409], ["C", 0.1667, 1.0, 0.5409], ["C", 0.3333, 0.3333, 0.5409], ["C", 0.5, 0.6667, 0.5409], ["C", 0.5, 0.1667, 0.5409], ["C", 0.6667, 0.5, 0.5409], ["C", 0.8333, 0.8333, 0.5409], ["C", 0.6667, 1.0, 0.5409], ["C", 0.8333, 0.3333, 0.5409], ["C", 0.0, 0.6667, 0.5409], ["C", 0.0, 0.1667, 0.5409], ["Si", 0.1667, 0.5, 0.4987], ["Si", 0.3333, 0.8333, 0.4987], ["Si", 0.1667, 1.0, 0.4987], ["Si", 0.3333, 0.3333, 0.4987], ["Si", 0.5, 0.6667, 0.4987], ["Si", 0.5, 0.1667, 0.4987], ["Si", 0.6667, 0.5, 0.4987], ["Si", 0.8333, 0.8333, 0.4987], ["Si", 0.6667, 1.0, 0.4987], ["Si", 0.8333, 0.3333, 0.4987], ["Si", 0.0, 0.6667, 0.4987], ["Si", 0.0, 0.1667, 0.4987], ["C", 0.1667, 0.6667, 0.4846], ["C", 0.3333, 0.0, 0.4846], ["C", 0.1667, 0.1667, 0.4846], ["C", 0.3333, 0.5, 0.4846], ["C", 0.5, 0.8333, 0.4846], ["C", 0.5, 0.3333, 0.4846], ["C", 0.6667, 0.6667, 0.4846], ["C", 0.8333, 0.0, 0.4846], ["C", 0.6667, 0.1667, 0.4846], ["C", 0.8333, 0.5, 0.4846], ["C", 0.0, 0.8333, 0.4846], ["C", 0.0, 0.3333, 0.4846], ["Si", 0.1667, 0.6667, 0.4425], ["Si", 0.3333, 0.0, 0.4425], ["Si", 0.1667, 0.1667, 0.4425], ["Si", 0.3333, 0.5, 0.4425], ["Si", 0.5, 0.8333, 0.4425], ["Si", 0.5, 0.3333, 0.4425], ["Si", 0.6667, 0.6667, 0.4425], ["Si", 0.8333, 0.0, 0.4425], ["Si", 0.6667, 0.1667, 0.4425], ["Si", 0.8333, 0.5, 0.4425], ["Si", 0.0, 0.8333, 0.4425], ["Si", 0.0, 0.3333, 0.4425], ["C", 1.0, 0.5, 0.4286], ["C", 0.1667, 0.8333, 0.4286], ["C", 0.0, 0.0, 0.4286], ["C", 0.1667, 0.3333, 0.4286], ["C", 0.3333, 0.6667, 0.4286], ["C", 0.3333, 0.1667, 0.4286], ["C", 0.5, 0.5, 0.4286], ["C", 0.6667, 0.8333, 0.4286], ["C", 0.5, 1.0, 0.4286], ["C", 0.6667, 0.3333, 0.4286], ["C", 0.8333, 0.6667, 0.4286], ["C", 0.8333, 0.1667, 0.4286], ["Si", 1.0, 0.5, 0.3864], ["Si", 0.1667, 0.8333, 0.3864], ["Si", 0.0, 0.0, 0.3864], ["Si", 0.1667, 0.3333, 0.3864], ["Si", 0.3333, 0.6667, 0.3864], ["Si", 0.3333, 0.1667, 0.3864], ["Si", 0.5, 0.5, 0.3864], ["Si", 0.6667, 0.8333, 0.3864], ["Si", 0.5, 1.0, 0.3864], ["Si", 0.6667, 0.3333, 0.3864], ["Si", 0.8333, 0.6667, 0.3864], ["Si", 0.8333, 0.1667, 0.3864], ["C", 0.1667, 0.6667, 0.3724], ["C", 0.3333, 0.0, 0.3724], ["C", 0.1667, 0.1667, 0.3724], ["C", 0.3333, 0.5, 0.3724], ["C", 0.5, 0.8333, 0.3724], ["C", 0.5, 0.3333, 0.3724], ["C", 0.6667, 0.6667, 0.3724], ["C", 0.8333, 0.0, 0.3724], ["C", 0.6667, 0.1667, 0.3724], ["C", 0.8333, 0.5, 0.3724], ["C", 0.0, 0.8333, 0.3724], ["C", 0.0, 0.3333, 0.3724], ["H", 0.1667, 0.6667, 0.3485], ["H", 0.3333, 0.0, 0.3485], ["H", 0.1667, 0.1667, 0.3485], ["H", 0.3333, 0.5, 0.3485], ["H", 0.5, 0.8333, 0.3485], ["H", 0.5, 0.3333, 0.3485], ["H", 0.6667, 0.6667, 0.3485], ["H", 0.8333, 0.0, 0.3485], ["H", 0.6667, 0.1667, 0.3485], ["H", 0.8333, 0.5, 0.3485], ["H", 0.0, 0.8333, 0.3485], ["H", 0.0, 0.3333, 0.3485], ["Si", 0.0059, 0.5018, 0.9989], ["Si", 0.1642, 0.8276, 0.0026], ["Si", 0.0012, 0.0014, 0.9988], ["Si", 0.1691, 0.3323, 0.9994], ["Si", 0.3314, 0.6633, 0.0021], ["Si", 0.3334, 0.1673, 0.0002], ["Si", 0.5019, 0.5017, 0.9993], ["Si", 0.6715, 0.8341, 0.9989], ["Si", 0.5012, 0.0005, 0.9992], ["Si", 0.6658, 0.3316, 1.0], ["Si", 0.8344, 0.6681, 0.9979], ["Si", 0.8305, 0.1677, 0.9983], ["C", 0.1667, 0.664, 0.016], ["C", 0.334, 0.9992, 0.0134], ["C", 0.1672, 0.1662, 0.0139], ["C", 0.3344, 0.4986, 0.0142], ["C", 0.5022, 0.8336, 0.0128], ["C", 0.501, 0.334, 0.0137], ["C", 0.6693, 0.6677, 0.0132], ["C", 0.8343, 0.0027, 0.0128], ["C", 0.6656, 0.1656, 0.0139], ["C", 0.8355, 0.5007, 0.012], ["C", 0.9989, 0.8331, 0.0136], ["C", 0.0, 0.3321, 0.0126], ["Si", 0.166, 0.6654, 0.057], ["Si", 0.3339, 0.0002, 0.056], ["Si", 0.1665, 0.1665, 0.0559], ["Si", 0.3334, 0.4992, 0.0561], ["Si", 0.5008, 0.8338, 0.0557], ["Si", 0.5001, 0.3336, 0.0559], ["Si", 0.6674, 0.6669, 0.0556], ["Si", 0.8335, 0.0007, 0.0554], ["Si", 0.6664, 0.1661, 0.056], ["Si", 0.8339, 0.5005, 0.0553], ["Si", 0.9989, 0.8331, 0.0558], ["Si", 0.9998, 0.3329, 0.0554], ["C", 0.1667, 0.5, 0.07], ["C", 0.3333, 0.8333, 0.07], ["C", 0.1667, 1.0, 0.07], ["C", 0.3333, 0.3333, 0.07], ["C", 0.5, 0.6667, 0.07], ["C", 0.5, 0.1667, 0.07], ["C", 0.6667, 0.5, 0.07], ["C", 0.8333, 0.8333, 0.07], ["C", 0.6667, 1.0, 0.07], ["C", 0.8333, 0.3333, 0.07], ["C", 0.0, 0.6667, 0.07], ["C", 0.0, 0.1667, 0.07], ["Si", 0.1667, 0.5, 0.1123], ["Si", 0.3333, 0.8333, 0.1123], ["Si", 0.1667, 1.0, 0.1123], ["Si", 0.3333, 0.3333, 0.1123], ["Si", 0.5, 0.6667, 0.1123], ["Si", 0.5, 0.1667, 0.1123], ["Si", 0.6667, 0.5, 0.1123], ["Si", 0.8333, 0.8333, 0.1123], ["Si", 0.6667, 1.0, 0.1123], ["Si", 0.8333, 0.3333, 0.1123], ["Si", 0.0, 0.6667, 0.1123], ["Si", 0.0, 0.1667, 0.1123], ["C", 0.1667, 0.6667, 0.1263], ["C", 0.3333, 0.0, 0.1263], ["C", 0.1667, 0.1667, 0.1263], ["C", 0.3333, 0.5, 0.1263], ["C", 0.5, 0.8333, 0.1263], ["C", 0.5, 0.3333, 0.1263], ["C", 0.6667, 0.6667, 0.1263], ["C", 0.8333, 0.0, 0.1263], ["C", 0.6667, 0.1667, 0.1263], ["C", 0.8333, 0.5, 0.1263], ["C", 0.0, 0.8333, 0.1263], ["C", 0.0, 0.3333, 0.1263], ["Si", 0.1667, 0.6667, 0.1684], ["Si", 0.3333, 0.0, 0.1684], ["Si", 0.1667, 0.1667, 0.1684], ["Si", 0.3333, 0.5, 0.1684], ["Si", 0.5, 0.8333, 0.1684], ["Si", 0.5, 0.3333, 0.1684], ["Si", 0.6667, 0.6667, 0.1684], ["Si", 0.8333, 0.0, 0.1684], ["Si", 0.6667, 0.1667, 0.1684], ["Si", 0.8333, 0.5, 0.1684], ["Si", 0.0, 0.8333, 0.1684], ["Si", 0.0, 0.3333, 0.1684], ["C", 1.0, 0.5, 0.1823], ["C", 0.1667, 0.8333, 0.1823], ["C", 0.0, 0.0, 0.1823], ["C", 0.1667, 0.3333, 0.1823], ["C", 0.3333, 0.6667, 0.1823], ["C", 0.3333, 0.1667, 0.1823], ["C", 0.5, 0.5, 0.1823], ["C", 0.6667, 0.8333, 0.1823], ["C", 0.5, 1.0, 0.1823], ["C", 0.6667, 0.3333, 0.1823], ["C", 0.8333, 0.6667, 0.1823], ["C", 0.8333, 0.1667, 0.1823], ["Si", 1.0, 0.5, 0.2245], ["Si", 0.1667, 0.8333, 0.2245], ["Si", 0.0, 0.0, 0.2245], ["Si", 0.1667, 0.3333, 0.2245], ["Si", 0.3333, 0.6667, 0.2245], ["Si", 0.3333, 0.1667, 0.2245], ["Si", 0.5, 0.5, 0.2245], ["Si", 0.6667, 0.8333, 0.2245], ["Si", 0.5, 1.0, 0.2245], ["Si", 0.6667, 0.3333, 0.2245], ["Si", 0.8333, 0.6667, 0.2245], ["Si", 0.8333, 0.1667, 0.2245], ["C", 0.1667, 0.6667, 0.2386], ["C", 0.3333, 0.0, 0.2386], ["C", 0.1667, 0.1667, 0.2386], ["C", 0.3333, 0.5, 0.2386], ["C", 0.5, 0.8333, 0.2386], ["C", 0.5, 0.3333, 0.2386], ["C", 0.6667, 0.6667, 0.2386], ["C", 0.8333, 0.0, 0.2386], ["C", 0.6667, 0.1667, 0.2386], ["C", 0.8333, 0.5, 0.2386], ["C", 0.0, 0.8333, 0.2386], ["C", 0.0, 0.3333, 0.2386], ["H", 0.1667, 0.6667, 0.2624], ["H", 0.3333, 0.0, 0.2624], ["H", 0.1667, 0.1667, 0.2624], ["H", 0.3333, 0.5, 0.2624], ["H", 0.5, 0.8333, 0.2624], ["H", 0.5, 0.3333, 0.2624], ["H", 0.6667, 0.6667, 0.2624], ["H", 0.8333, 0.0, 0.2624], ["H", 0.6667, 0.1667, 0.2624], ["H", 0.8333, 0.5, 0.2624], ["H", 0.0, 0.8333, 0.2624], ["H", 0.0, 0.3333, 0.2624], ["O", 0.1489, 0.6645, 0.8002], ["Be", 0.4784, 0.1564, 0.661], ["O", 0.4316, 0.4428, 0.7758], ["Be", 0.0076, 0.5502, 0.8169], ["O", 0.6078, 0.4129, 0.8377], ["O", 0.7497, 0.0193, 0.6921], ["Y", 0.2316, 0.7059, 0.7488], ["O", 0.9865, 0.3151, 0.6961], ["O", 0.2177, 0.3936, 0.734], ["O", 0.676, 0.8352, 0.9619], ["O", 0.1516, 0.3398, 0.6469], ["O", 0.1617, 0.8033, 0.9667], ["O", 0.2516, 0.7517, 0.9187], ["O", 0.511, 0.0093, 0.9608], ["Y", 0.0376, 0.8956, 0.7507], ["O", 0.9976, 0.9984, 0.9627], ["O", 0.645, 0.1962, 0.912], ["Y", 0.7916, 0.4564, 0.7491], ["O", 0.6842, 0.8654, 0.6468], ["Be", 0.4769, 0.3386, 0.7605], ["O", 0.5029, 0.5025, 0.9631], ["O", 0.5404, 0.651, 0.7006], ["O", 0.5808, 0.7615, 0.8304], ["O", 0.3701, 0.1395, 0.8977], ["O", 0.5571, 0.4529, 0.9036], ["Y", 0.8237, 0.3015, 0.8708], ["Be", 0.8198, 0.0115, 0.6605], ["O", 0.822, 0.6837, 0.7538], ["O", 0.0877, 0.9251, 0.9105], ["Y", 0.8583, 0.0982, 0.7351], ["O", 0.8545, 0.1752, 0.6463], ["O", 0.3356, 0.2034, 0.7448], ["Be", 0.0061, 0.3239, 0.6602], ["Y", 0.5964, 0.6445, 0.748], ["O", 0.85, 0.6827, 0.89], ["O", 0.0416, 0.0081, 0.7936], ["Y", 0.591, 0.588, 0.8644], ["O", 0.4059, 0.6721, 0.7687], ["O", 0.1854, 0.4219, 0.7905], ["Be", 0.4282, 0.2729, 0.7122], ["O", 0.2023, 0.3496, 0.9018], ["O", 0.5815, 0.2841, 0.7747], ["O", 0.1925, 0.5947, 0.7036], ["O", 0.9226, 0.4572, 0.9067], ["Y", 0.336, 0.6276, 0.8193], ["O", 0.5671, 0.4252, 0.7266], ["Y", 0.0122, 0.3211, 0.9312], ["Be", 0.0899, 0.4364, 0.7198], ["Be", 0.215, 0.359, 0.8678], ["O", 0.241, 0.9069, 0.7656], ["O", 0.9888, 0.4634, 0.6472], ["Be", 0.6608, 0.1758, 0.9477], ["O", 0.3171, 0.6622, 0.9656], ["O", 0.8135, 0.1787, 0.9612], ["O", 0.3472, 0.473, 0.8499], ["O", 0.9165, 0.2202, 0.7784], ["O", 0.3346, 0.1454, 0.8303], ["O", 0.0839, 0.8368, 0.8508], ["Be", 0.7513, 0.5212, 0.8221], ["Y", 0.1558, 0.0301, 0.6787], ["Y", 0.0409, 0.6521, 0.6784], ["O", 0.6633, 0.3165, 0.9632], ["Y", 0.0747, 0.6748, 0.8846], ["Y", 0.2088, 0.2328, 0.8053], ["O", 0.9072, 0.9406, 0.8601], ["Y", 0.3132, 0.481, 0.6815], ["Y", 0.7488, 0.2493, 0.6865], ["O", 0.9756, 0.0062, 0.6492], ["O", 0.0232, 0.4732, 0.7494], ["Y", 0.659, 0.5292, 0.6792], ["O", 0.8405, 0.658, 0.6493], ["O", 0.2985, 0.2704, 0.6948], ["Y", 0.162, 0.0555, 0.8709], ["Be", 0.2144, 0.2385, 0.7263], ["O", 0.8003, 0.6855, 0.8311], ["Y", 0.812, 0.8942, 0.812], ["Be", 0.5004, 0.2472, 0.8395], ["Y", 0.361, 0.3412, 0.932], ["O", 0.1741, 0.3303, 0.9629], ["O", 0.487, 0.4894, 0.6477], ["Be", 0.3059, 0.4716, 0.7648], ["O", 0.0586, 0.0832, 0.724], ["O", 0.0344, 0.5177, 0.9622], ["Be", 0.9257, 0.1044, 0.8606], ["O", 0.3406, 0.1515, 0.6464], ["O", 0.4652, 0.878, 0.7303], ["Y", 0.7171, 0.1928, 0.7975], ["O", 0.9, 0.1718, 0.8904], ["O", 0.3519, 0.8138, 0.8465], ["O", 0.1037, 0.2146, 0.8495], ["O", 0.5281, 0.9835, 0.7859], ["Y", 0.8666, 0.8529, 0.9289], ["O", 0.791, 0.0901, 0.8359], ["O", 0.8445, 0.4651, 0.8041], ["Y", 0.4646, 0.0788, 0.7454], ["Be", 0.908, 0.7833, 0.8587], ["Y", 0.254, 0.8985, 0.8155], ["Be", 0.539, 0.8696, 0.7632], ["Y", 0.7464, 0.4875, 0.9277], ["O", 0.6385, 0.3161, 0.6489], ["Y", 0.522, 0.8437, 0.6826], ["O", 0.0164, 0.5057, 0.8493], ["O", 0.1037, 0.8387, 0.7086], ["O", 0.7208, 0.2077, 0.7355], ["Y", 0.4912, 0.8013, 0.9361], ["Y", 0.2789, 0.9777, 0.9354], ["O", 0.7023, 0.887, 0.7627], ["Be", 0.0408, 0.3753, 0.7735], ["O", 0.5071, 0.0217, 0.6496], ["O", 0.3529, 0.674, 0.6495], ["O", 0.4853, 0.1707, 0.6967], ["O", 0.8279, 0.4846, 0.6997], ["Be", 0.5251, 0.175, 0.8901], ["O", 0.1588, 0.8444, 0.6484], ["O", 0.3325, 0.1653, 0.9635], ["O", 0.5759, 0.1666, 0.8559], ["Be", 0.1807, 0.6743, 0.9522], ["O", 0.8327, 0.6708, 0.9605], ["O", 0.5947, 0.7932, 0.8955], ["Y", 0.5779, 0.9216, 0.8593]]}, "definitions": "The barrier for holes is the channel's valence edge less the insulator's, and that for electrons is the insulator's conduction edge less the channel's. By our own rule, the glass's valence edge passes over one filled level for every 20 anions, which in oxides usually puts it 0.2 to 0.7 eV under the highest, and with nitrogen can put it further. Its conduction edge passes over up to as many empty levels that are spread over fewer than ten atoms.", "run_times": ["r²SCAN and HSE06 on the channel's crystal (8 atoms): 8 s on 16 vCPUs (Intel Xeon).", "melt, quench and vibrations of the glass with PET-MAD, 6 runs (115 atoms): 3,031 to 3,134 s each on 4 vCPUs (AMD EPYC).", "r²SCAN relaxation of the glass in the DFT code, 6 runs (115 atoms): 94 to 575 s each on 16 vCPUs (AMD EPYC, Intel Xeon).", "levels of the glass in the DFT code, once with HSE06 and twice with dielectric-dependent PBE0, 6 runs (115 atoms): 187 to 398 s each on 16 vCPUs (AMD EPYC, Intel Xeon).", "melt and quench of the insulator on the channel with PET-MAD, 10 runs (288 atoms): 1,292 to 1,453 s each on 16 vCPUs (AMD EPYC).", "r²SCAN relaxation of the stack in the DFT code, 10 runs (384 atoms): 133 to 909 s each on 16 vCPUs (AMD EPYC, Intel Xeon)."]}